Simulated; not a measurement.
{"property": "migration barrier, by several methods", "host": "CaF2", "host_structure": "fluorite-type", "defect": "interstitial H", "charge": -1, "unpaired_electrons": 0, "definition": "The highest point of the lowest path that was found on which the guest can travel without end in at least one direction, counted from the defect's lowest form (a form is a relaxed local minimum), at a fixed charge and spin. As for diffusion in equilibrium, the path needn't pass through that form, though a guest that starts there has to get out of it first. The guest may take a host atom's site while that atom stays beside it (within 3.3 Å for the lowest form, unless the path has a lower one, and about 4.7 Å on the way, or 0.3 Å more in the larger cell). It leaves out the energy to form the defect, and any trapping at others. That path is r²SCAN's, for travel in all three dimensions. A rough first look in r²SCAN tried the charges +1 and −1. This one was taken as the lowest of those over part of the gap. It needn't be the stable one at a given Fermi level.", "in_every_method": "The structures are r²SCAN's, in fixed supercells on the host's r²SCAN lattice, and the other methods' values are at those. A method shares the doubts of those that it builds on. There is no zero-point, thermal or spin–orbit term, and the two functionals have no added dispersion term. The values are for supercells with no spin polarisation, and a state with opposite moments on two parts of the defect can be lower. A charged cell has a uniform background, and no correction, which would nearly cancel in a barrier.", "check_against_measurements": "Only the two functionals were set against measurements of anything like this defect. The search can miss a lower form or path, which no later method would mend, and a measured barrier can include trapping or be along a harder direction.", "methods": [{"method": "r²SCAN", "program": "dft", "how": "Plane-wave PAW DFT, on the host's r²SCAN lattice, with the supercell fixed and all atoms free. Forms were relaxed from many starts and joined by climbing-image elastic bands, in r²SCAN at 420 eV, in 81 sites with one mean-value k-point. The search then went on from its low forms and hops in 324 sites with the Γ point. In all it took 49 relaxations and 23 bands in r²SCAN. r²SCAN's barrier is from single points on the deciding structures, at 520 eV with one mean-value k-point. Those runs were made earlier, and aren't among the times below.", "known_error": "It missed 10 loosely measured barriers of interstitials, most in nitrides, by 0.43 eV on average (at worst 1.15 too low).", "barrier_eV": 0.6}, {"method": "HSE06", "program": "dft", "how": "r²SCAN's value, plus the change from r²SCAN to HSE06 in self-consistent single points, in 81 sites at 520 eV with one mean-value k-point.", "known_error": "With its own structures it did about as well as r²SCAN on those.", "barrier_eV": 0.59}, {"method": "RPA+ on r²SCAN's orbitals", "program": "dft", "how": "r²SCAN's value, plus the change from r²SCAN to exact exchange with random-phase correlation and a local short-range correction, evaluated once on r²SCAN's orbitals. That is for the whole cell of 81 sites at 500 eV, without the cores' correlation, at the one k-point (½, ½, 0).", "known_error": "It wasn't checked on this sort of defect, and was no nearer than r²SCAN to other guests' measured barriers. Another k-point moved its change by up to 0.24 eV in a test with a small gap, and by 0.03 or less in four others.", "barrier_eV": 0.63, "each_run_with_its_scf": ["15.4 minutes on 32 vCPUs, with 19 GiB", "15.2 minutes on 32 vCPUs, with 19 GiB"]}, {"method": "RPA+ on HSE06's orbitals", "program": "dft", "how": "HSE06's value, plus the change from HSE06 to exact exchange with random-phase correlation and a local short-range correction, evaluated once on HSE06's orbitals. That is for the whole cell of 81 sites at 500 eV, without the cores' correlation, at the one k-point (½, ½, 0).", "known_error": "It wasn't checked on this sort of defect, and was no nearer than r²SCAN to other guests' measured barriers. Other k-points moved its change by up to 0.05 eV in five hops in Si and Ge.", "barrier_eV": 0.63, "each_run_with_its_scf": ["19.6 minutes on 32 vCPUs, with 27 GiB", "20.2 minutes on 32 vCPUs, with 27 GiB"]}, {"method": "CCSD(T) embedded in RPA+", "program": "dft", "how": "The value in RPA+ on HSE06's orbitals, plus the change when coupled cluster with singles, doubles and perturbative triples replaces it for a region around the defect, in the same cell and at the same k-point. It keeps about 8 to 11 virtual natural orbitals for each occupied one, with an MP2 correction for more. The rest of the crystal stays in RPA+.", "known_error": "It wasn't checked on this sort of defect, and was no nearer than r²SCAN to other guests' measured barriers. A larger region or more virtual orbitals moved it by up to 0.03 eV in five simple closed-shell hops.", "why_null": "It wasn't run, since a region of whole shells, with all the nearest neighbours of the atoms that change, would have over about 48 occupied orbitals, the limit that was set for these machines' memory.", "barrier_eV": null}], "structures": {"about": "r²SCAN's places in the smaller cell, in Å, of the atoms near the change, at the minimum and then at the saddle, where like atoms are paired by nearness. The saddle needn't lie beside the minimum, so the arrows needn't show a single hop, and an atom's periodic image may be nearer to the guest than the place that is shown.", "unit_cell_ang": [[5.439, 0.0, 0.0], [0.0, 5.439, 0.0], [0.0, 0.0, 5.439]], "supercell_ang": [[0.0, 8.158, 8.158], [8.158, 0.0, 8.158], [8.158, 8.158, 0.0]], "atoms": ["H 0.00 0.00 0.00 → 0.46 0.56 -0.46", "F 1.44 1.44 -1.44 → 2.17 0.64 -2.17", "Ca 0.00 2.59 0.00 → -0.06 2.63 0.06", "Ca 2.73 2.73 -2.73 → 2.79 2.67 -2.79", "Ca 0.00 0.00 -2.59 → 0.07 0.00 -2.60", "Ca 2.60 0.00 0.00 → 2.60 0.00 -0.07", "F 1.44 1.44 1.45 → 1.41 1.45 1.50", "F -1.44 1.44 -1.44 → -1.50 1.45 -1.41", "F 4.09 1.36 -1.36 → 4.26 1.46 -1.32", "F 1.36 1.36 -4.09 → 1.32 1.46 -4.26", "F 1.44 -1.44 -1.44 → 1.35 -1.63 -1.35", "F -1.44 -1.44 -1.44 → -1.40 -1.38 -1.36", "F 1.44 -1.44 1.44 → 1.36 -1.38 1.40", "F -1.44 1.44 1.44 → -1.42 1.36 1.42", "F -1.44 -1.44 1.44 → -1.38 -1.36 1.38", "Ca -2.60 0.00 0.00 → -2.70 0.01 -0.02", "Ca 0.00 0.00 2.60 → 0.02 0.01 2.70", "Ca 0.00 -2.60 0.00 → -0.01 -2.72 0.01", "F 1.36 4.09 -1.36 → 1.36 3.79 -1.36", "F 4.08 1.36 -4.08 → 4.13 1.36 -4.13", "F 1.36 -1.36 -4.09 → 1.35 -1.37 -4.10", "F 4.09 -1.36 -1.36 → 4.10 -1.37 -1.35"]}, "run_times": ["r²SCAN single point, in the DFT code, 2 runs (82 atoms): 9 to 10 s each on 16 vCPUs (AMD EPYC).", "HSE06 single point, in the DFT code, 2 runs (82 atoms): 39 to 43 s each on 16 vCPUs (AMD EPYC).", "RPA+ single point on r²SCAN's orbitals, in the DFT code, 2 runs (82 atoms): 917 to 927 s each on 32 vCPUs (AMD EPYC).", "RPA+ single point on HSE06's orbitals, in the DFT code, 2 runs (82 atoms): 1,175 to 1,217 s each on 32 vCPUs (AMD EPYC)."]}